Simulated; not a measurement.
{"series": "On α-AlF₃(01-12) at its fivefold site, MCl₄ hands one Cl to one Al atom, and leaves with one of the surface's halogen atoms", "what_changes": "the central atom M", "about": "These values are gathered from the members' own records, and the series may have further members that aren't given here. A pair of members is compared in the methods that have both. The methods disagree on it if two put it in opposite orders, each by more than any stated margin, and it's otherwise too close to tell if one is within that margin. Signs are counted likewise. A percentage is null where the mean size is within the margin. Agreement between methods doesn't show that they're right.", "quantities": [{"quantity": "the barrier from the lowest earlier minimum on the surface to the saddle, in eV", "methods_and_checks": ["A model of a step in thermal atomic layer etching. Materials and reagents are varied systematically, so this pair needn't be a known or workable etch. A star marks what is bound to the surface. Each gas is the one written molecule, though some would condense or form dimers, as those of Al and Ga do strongly. Plane-wave PAW DFT on slabs in the DFT code, with no zero-point terms. A learned potential proposed the structures, r²SCAN+rVV10 converged them, and any other method is a single point on those. This sort missed our check against the temperatures at which chlorosilanes begin to exchange Cl for F on fluoride powders, which tests only an order. Over 14 cases, the path's highest point over the free reagent in r²SCAN+rVV10 put 16 of 22 like pairs (73%) in the measured order, where the mark was 75% and chance gives 50%. No other reagent or sort of surface was tested. Si(CH₃)₄, which doesn't react, lay above SiCl₄ on 5 of the 5 fluorides that have both values, where the mark was 5 of 6. No single step's measured barrier was found. RPBE has no dispersion term, so can put a state that dispersion binds, as it does a large adsorbed molecule, far too high. The methods' agreement is therefore also counted without it. A search with twice the effort and another seed led DFT to a highest saddle or a product over 0.1 eV lower in 8 of 28 repeated cases (by up to 1.19 eV), and to another sort of outcome in 3. On bare oxides alone, it found a lower one in 4 of 7. "], "members": [{"member": "C", "note": "F* + CCl₄ → Cl* + CFCl₃. C goes to a terminal F that isn't bonded to that Al atom. On its way CCl₃ is held as a cation, with a Bader charge of +0.8. In r²SCAN+rVV10 this path's own products lie 0.2 eV above the saddle. Once the gas had left, the ligand moved to another atom. Its path's highest saddle is another motion's."}, {"member": "Ge", "note": "F* + GeCl₄ → Cl* + GeFCl₃. Ge goes to a terminal F that isn't bonded to that Al atom. In r²SCAN+rVV10 this path's own products lie 0.7 eV above the saddle. In r²SCAN+rVV10 another proposed path, which wasn't followed, has a saddle 0.4 eV lower. Once the gas had left, the ligand moved to another atom. Its own record lists a doubt.", "r²SCAN+rVV10": 0.47, "HSE06-D3(BJ)": 0.5, "rev-vdW-DF2": 0.48, "RPBE": 0.59, "ωB97M-V": 0.51}, {"member": "Si", "note": "F* + SiCl₄ → Cl* + SiFCl₃. Si goes to a terminal F that isn't bonded to that Al atom. In r²SCAN+rVV10 this path's own products lie 0.2 eV above the saddle. Once the gas had left, the ligand moved to another atom.", "r²SCAN+rVV10": 0.27, "HSE06-D3(BJ)": 0.38, "rev-vdW-DF2": 0.36, "RPBE": 0.83, "ωB97M-V": 0.26}, {"member": "Sn", "note": "F* + SnCl₄ → Cl* + SnFCl₃. Sn goes to a terminal F that isn't bonded to that Al atom. Once the gas had left, the ligand moved to another atom. The path rises with no saddle."}, {"member": "Ti", "note": "F* + TiCl₄ → Cl* + TiFCl₃. Ti goes to a terminal F that isn't bonded to that Al atom. The Ti–F bond is already made at the path's start, and its forming may have a barrier. In r²SCAN+rVV10 this path's own products lie 0.6 eV above the saddle. No path was converged up to one of its minima, so a higher saddle may lie there. In r²SCAN+rVV10 another proposed path, which wasn't followed, has a saddle 0.3 eV lower. Once the gas had left, the ligand moved to another atom. Its path's highest saddle is another motion's."}], "agreement": {"margin": 0.03, "all methods but RPBE": {"on_each_member's_sign": {"agree": 2, "disagree": 0}, "on_each_pair's_order": {"agree": 1, "disagree": 0}}, "all methods": {"on_each_member's_sign": {"agree": 2, "disagree": 0}, "on_each_pair's_order": {"agree": 0, "disagree": 1}}, "HSE06-D3(BJ) against r²SCAN+rVV10": {"on_each_member's_sign": {"agree": 2, "disagree": 0}, "on_each_pair's_order": {"agree": 1, "disagree": 0}, "mean_difference": 0.07, "mean_absolute_difference_as_percent_of_the_mean_size": 18.9, "mean_absolute_difference_in_changes_between_members_as_percent_of_their_mean_size": 40.0}, "rev-vdW-DF2 against r²SCAN+rVV10": {"on_each_member's_sign": {"agree": 2, "disagree": 0}, "on_each_pair's_order": {"agree": 1, "disagree": 0}, "mean_difference": 0.05, "mean_absolute_difference_as_percent_of_the_mean_size": 13.5, "mean_absolute_difference_in_changes_between_members_as_percent_of_their_mean_size": 40.0}, "ωB97M-V against r²SCAN+rVV10": {"on_each_member's_sign": {"agree": 2, "disagree": 0}, "on_each_pair's_order": {"agree": 1, "disagree": 0}, "mean_difference": 0.015, "mean_absolute_difference_as_percent_of_the_mean_size": 6.8, "mean_absolute_difference_in_changes_between_members_as_percent_of_their_mean_size": 25.0}, "RPBE against r²SCAN+rVV10": {"on_each_member's_sign": {"agree": 2, "disagree": 0}, "on_each_pair's_order": {"agree": 0, "disagree": 1}, "mean_difference": 0.34, "mean_absolute_difference_as_percent_of_the_mean_size": 91.9, "mean_absolute_difference_in_changes_between_members_as_percent_of_their_mean_size": 220.0}}}, {"quantity": "the largest rise on the whole way from the reactants to the products, any desorption included, in eV", "methods_and_checks": ["A model of a step in thermal atomic layer etching. Materials and reagents are varied systematically, so this pair needn't be a known or workable etch. A star marks what is bound to the surface. Each gas is the one written molecule, though some would condense or form dimers, as those of Al and Ga do strongly. Plane-wave PAW DFT on slabs in the DFT code, with no zero-point terms. A learned potential proposed the structures, r²SCAN+rVV10 converged them, and any other method is a single point on those. This sort missed our check against the temperatures at which chlorosilanes begin to exchange Cl for F on fluoride powders, which tests only an order. Over 14 cases, the path's highest point over the free reagent in r²SCAN+rVV10 put 16 of 22 like pairs (73%) in the measured order, where the mark was 75% and chance gives 50%. No other reagent or sort of surface was tested. Si(CH₃)₄, which doesn't react, lay above SiCl₄ on 5 of the 5 fluorides that have both values, where the mark was 5 of 6. No single step's measured barrier was found. RPBE has no dispersion term, so can put a state that dispersion binds, as it does a large adsorbed molecule, far too high. The methods' agreement is therefore also counted without it. A search with twice the effort and another seed led DFT to a highest saddle or a product over 0.1 eV lower in 8 of 28 repeated cases (by up to 1.19 eV), and to another sort of outcome in 3. On bare oxides alone, it found a lower one in 4 of 7. "], "members": [{"member": "C", "note": "F* + CCl₄ → Cl* + CFCl₃. C goes to a terminal F that isn't bonded to that Al atom. On its way CCl₃ is held as a cation, with a Bader charge of +0.8. In r²SCAN+rVV10 this path's own products lie 0.2 eV above the saddle. Once the gas had left, the ligand moved to another atom. Its own record lists a doubt.", "r²SCAN+rVV10": 0.78, "HSE06-D3(BJ)": 0.63, "rev-vdW-DF2": 0.69, "RPBE": 1.15}, {"member": "Ge", "note": "F* + GeCl₄ → Cl* + GeFCl₃. Ge goes to a terminal F that isn't bonded to that Al atom. In r²SCAN+rVV10 this path's own products lie 0.7 eV above the saddle. In r²SCAN+rVV10 another proposed path, which wasn't followed, has a saddle 0.4 eV lower. Once the gas had left, the ligand moved to another atom. In r²SCAN+rVV10 it is the leaving molecule's desorption (with any later settling of the surface), after the exchange, from the most strongly bound state that a separate search found, into which no path was calculated. Along the path alone it's 1.16 eV. Its own record lists a doubt.", "r²SCAN+rVV10": 1.48, "HSE06-D3(BJ)": 1.38, "rev-vdW-DF2": 1.22, "RPBE": 0.93, "ωB97M-V": 1.46}, {"member": "Si", "note": "F* + SiCl₄ → Cl* + SiFCl₃. Si goes to a terminal F that isn't bonded to that Al atom. In r²SCAN+rVV10 this path's own products lie 0.2 eV above the saddle. Once the gas had left, the ligand moved to another atom. In r²SCAN+rVV10 it is the leaving molecule's desorption (with any later settling of the surface), after the exchange, from the most strongly bound state that a separate search found, into which no path was calculated. Along the path alone it's 0.50 eV.", "r²SCAN+rVV10": 1.18, "HSE06-D3(BJ)": 1.08, "rev-vdW-DF2": 0.94, "RPBE": 1.22, "ωB97M-V": 1.15}, {"member": "Sn", "note": "F* + SnCl₄ → Cl* + SnFCl₃. Sn goes to a terminal F that isn't bonded to that Al atom. Once the gas had left, the ligand moved to another atom. The path was followed only to where the leaving halogen is still bonded to the surface, so a saddle may follow, and the rise may be larger. No saddle was found on its path. Its own record lists a doubt.", "r²SCAN+rVV10": 2.17, "HSE06-D3(BJ)": 1.98, "rev-vdW-DF2": 1.78, "RPBE": 0.71, "ωB97M-V": 2.04}, {"member": "Ti", "note": "F* + TiCl₄ → Cl* + TiFCl₃. Ti goes to a terminal F that isn't bonded to that Al atom. The Ti–F bond is already made at the path's start, and its forming may have a barrier. In r²SCAN+rVV10 this path's own products lie 0.6 eV above the saddle. No path was converged up to one of its minima, so a higher saddle may lie there. In r²SCAN+rVV10 another proposed path, which wasn't followed, has a saddle 0.3 eV lower. Once the gas had left, the ligand moved to another atom. Its own record lists a doubt.", "r²SCAN+rVV10": 1.76, "HSE06-D3(BJ)": 1.6, "rev-vdW-DF2": 1.37, "RPBE": 1.22, "ωB97M-V": 1.62}], "agreement": {"margin": 0.03, "all methods but RPBE": {"on_each_member's_sign": {"agree": 5, "disagree": 0}, "on_each_pair's_order": {"agree": 10, "disagree": 0}}, "all methods": {"on_each_member's_sign": {"agree": 5, "disagree": 0}, "on_each_pair's_order": {"agree": 3, "disagree": 6, "too_close_to_tell": 1}}, "HSE06-D3(BJ) against r²SCAN+rVV10": {"on_each_member's_sign": {"agree": 5, "disagree": 0}, "on_each_pair's_order": {"agree": 10, "disagree": 0}, "mean_difference": -0.14, "mean_absolute_difference_as_percent_of_the_mean_size": 9.5, "mean_absolute_difference_in_changes_between_members_as_percent_of_their_mean_size": 7.1}, "rev-vdW-DF2 against r²SCAN+rVV10": {"on_each_member's_sign": {"agree": 5, "disagree": 0}, "on_each_pair's_order": {"agree": 10, "disagree": 0}, "mean_difference": -0.274, "mean_absolute_difference_as_percent_of_the_mean_size": 18.6, "mean_absolute_difference_in_changes_between_members_as_percent_of_their_mean_size": 22.3}, "ωB97M-V against r²SCAN+rVV10": {"on_each_member's_sign": {"agree": 4, "disagree": 0}, "on_each_pair's_order": {"agree": 6, "disagree": 0}, "mean_difference": -0.08, "mean_absolute_difference_as_percent_of_the_mean_size": 4.9, "mean_absolute_difference_in_changes_between_members_as_percent_of_their_mean_size": 14.2}, "RPBE against r²SCAN+rVV10": {"on_each_member's_sign": {"agree": 5, "disagree": 0}, "on_each_pair's_order": {"agree": 3, "disagree": 6, "too_close_to_tell": 1}, "mean_difference": -0.428, "mean_absolute_difference_as_percent_of_the_mean_size": 40.2, "mean_absolute_difference_in_changes_between_members_as_percent_of_their_mean_size": 126.5}}}, {"quantity": "the saddle's energy from the gas, in eV", "methods_and_checks": ["A model of a step in thermal atomic layer etching. Materials and reagents are varied systematically, so this pair needn't be a known or workable etch. A star marks what is bound to the surface. Each gas is the one written molecule, though some would condense or form dimers, as those of Al and Ga do strongly. Plane-wave PAW DFT on slabs in the DFT code, with no zero-point terms. A learned potential proposed the structures, r²SCAN+rVV10 converged them, and any other method is a single point on those. This sort missed our check against the temperatures at which chlorosilanes begin to exchange Cl for F on fluoride powders, which tests only an order. Over 14 cases, the path's highest point over the free reagent in r²SCAN+rVV10 put 16 of 22 like pairs (73%) in the measured order, where the mark was 75% and chance gives 50%. No other reagent or sort of surface was tested. Si(CH₃)₄, which doesn't react, lay above SiCl₄ on 5 of the 5 fluorides that have both values, where the mark was 5 of 6. No single step's measured barrier was found. RPBE has no dispersion term, so can put a state that dispersion binds, as it does a large adsorbed molecule, far too high. The methods' agreement is therefore also counted without it. A search with twice the effort and another seed led DFT to a highest saddle or a product over 0.1 eV lower in 8 of 28 repeated cases (by up to 1.19 eV), and to another sort of outcome in 3. On bare oxides alone, it found a lower one in 4 of 7. "], "members": [{"member": "C", "note": "F* + CCl₄ → Cl* + CFCl₃. C goes to a terminal F that isn't bonded to that Al atom. On its way CCl₃ is held as a cation, with a Bader charge of +0.8. In r²SCAN+rVV10 this path's own products lie 0.2 eV above the saddle. Once the gas had left, the ligand moved to another atom. Its path's highest saddle is another motion's."}, {"member": "Ge", "note": "F* + GeCl₄ → Cl* + GeFCl₃. Ge goes to a terminal F that isn't bonded to that Al atom. In r²SCAN+rVV10 this path's own products lie 0.7 eV above the saddle. In r²SCAN+rVV10 another proposed path, which wasn't followed, has a saddle 0.4 eV lower. Once the gas had left, the ligand moved to another atom. Its own record lists a doubt.", "r²SCAN+rVV10": -0.26, "HSE06-D3(BJ)": -0.16, "rev-vdW-DF2": -0.06, "RPBE": 0.93, "ωB97M-V": -0.2}, {"member": "Si", "note": "F* + SiCl₄ → Cl* + SiFCl₃. Si goes to a terminal F that isn't bonded to that Al atom. In r²SCAN+rVV10 this path's own products lie 0.2 eV above the saddle. Once the gas had left, the ligand moved to another atom.", "r²SCAN+rVV10": -0.42, "HSE06-D3(BJ)": -0.26, "rev-vdW-DF2": -0.15, "RPBE": 1.22, "ωB97M-V": -0.41}, {"member": "Sn", "note": "F* + SnCl₄ → Cl* + SnFCl₃. Sn goes to a terminal F that isn't bonded to that Al atom. Once the gas had left, the ligand moved to another atom. The path rises with no saddle."}, {"member": "Ti", "note": "F* + TiCl₄ → Cl* + TiFCl₃. Ti goes to a terminal F that isn't bonded to that Al atom. The Ti–F bond is already made at the path's start, and its forming may have a barrier. In r²SCAN+rVV10 this path's own products lie 0.6 eV above the saddle. No path was converged up to one of its minima, so a higher saddle may lie there. In r²SCAN+rVV10 another proposed path, which wasn't followed, has a saddle 0.3 eV lower. Once the gas had left, the ligand moved to another atom. Its path's highest saddle is another motion's."}], "agreement": {"margin": 0.03, "all methods but RPBE": {"on_each_member's_sign": {"agree": 2, "disagree": 0}, "on_each_pair's_order": {"agree": 1, "disagree": 0}}, "all methods": {"on_each_member's_sign": {"agree": 0, "disagree": 2}, "on_each_pair's_order": {"agree": 0, "disagree": 1}}, "HSE06-D3(BJ) against r²SCAN+rVV10": {"on_each_member's_sign": {"agree": 2, "disagree": 0}, "on_each_pair's_order": {"agree": 1, "disagree": 0}, "mean_difference": 0.13, "mean_absolute_difference_as_percent_of_the_mean_size": 38.2, "mean_absolute_difference_in_changes_between_members_as_percent_of_their_mean_size": 37.5}, "rev-vdW-DF2 against r²SCAN+rVV10": {"on_each_member's_sign": {"agree": 2, "disagree": 0}, "on_each_pair's_order": {"agree": 1, "disagree": 0}, "mean_difference": 0.235, "mean_absolute_difference_as_percent_of_the_mean_size": 69.1, "mean_absolute_difference_in_changes_between_members_as_percent_of_their_mean_size": 43.8}, "ωB97M-V against r²SCAN+rVV10": {"on_each_member's_sign": {"agree": 2, "disagree": 0}, "on_each_pair's_order": {"agree": 1, "disagree": 0}, "mean_difference": 0.035, "mean_absolute_difference_as_percent_of_the_mean_size": 10.3, "mean_absolute_difference_in_changes_between_members_as_percent_of_their_mean_size": 31.2}, "RPBE against r²SCAN+rVV10": {"on_each_member's_sign": {"agree": 0, "disagree": 2}, "on_each_pair's_order": {"agree": 0, "disagree": 1}, "mean_difference": 1.42, "mean_absolute_difference_as_percent_of_the_mean_size": 416.2, "mean_absolute_difference_in_changes_between_members_as_percent_of_their_mean_size": 281.2}}}, {"quantity": "the adsorption energy, in eV", "methods_and_checks": ["A model of a step in thermal atomic layer etching. Materials and reagents are varied systematically, so this pair needn't be a known or workable etch. A star marks what is bound to the surface. Each gas is the one written molecule, though some would condense or form dimers, as those of Al and Ga do strongly. Plane-wave PAW DFT on slabs in the DFT code, with no zero-point terms. A learned potential proposed the structures, r²SCAN+rVV10 converged them, and any other method is a single point on those. This sort missed our check against the temperatures at which chlorosilanes begin to exchange Cl for F on fluoride powders, which tests only an order. Over 14 cases, the path's highest point over the free reagent in r²SCAN+rVV10 put 16 of 22 like pairs (73%) in the measured order, where the mark was 75% and chance gives 50%. No other reagent or sort of surface was tested. Si(CH₃)₄, which doesn't react, lay above SiCl₄ on 5 of the 5 fluorides that have both values, where the mark was 5 of 6. No single step's measured barrier was found. RPBE has no dispersion term, so can put a state that dispersion binds, as it does a large adsorbed molecule, far too high. The methods' agreement is therefore also counted without it. A search with twice the effort and another seed led DFT to a highest saddle or a product over 0.1 eV lower in 8 of 28 repeated cases (by up to 1.19 eV), and to another sort of outcome in 3. On bare oxides alone, it found a lower one in 4 of 7. "], "members": [{"member": "C", "note": "F* + CCl₄ → Cl* + CFCl₃. Once the gas had left, the ligand moved to another atom. Its own record lists a doubt.", "r²SCAN+rVV10": -0.69, "HSE06-D3(BJ)": -0.56, "rev-vdW-DF2": -0.51, "RPBE": 0.39}, {"member": "Ge", "note": "F* + GeCl₄ → Cl* + GeFCl₃. Once the gas had left, the ligand moved to another atom. Its own record lists a doubt.", "r²SCAN+rVV10": -0.73, "HSE06-D3(BJ)": -0.66, "rev-vdW-DF2": -0.54, "RPBE": 0.33, "ωB97M-V": -0.71}, {"member": "Si", "note": "F* + SiCl₄ → Cl* + SiFCl₃. Once the gas had left, the ligand moved to another atom.", "r²SCAN+rVV10": -0.69, "HSE06-D3(BJ)": -0.64, "rev-vdW-DF2": -0.52, "RPBE": 0.39, "ωB97M-V": -0.67}, {"member": "Sn", "note": "F* + SnCl₄ → Cl* + SnFCl₃. The gas is bound as an adduct, by its Sn to the surface's F. Once the gas had left, the ligand moved to another atom. Its own record lists a doubt.", "r²SCAN+rVV10": -1.5, "HSE06-D3(BJ)": -1.29, "rev-vdW-DF2": -1.1, "RPBE": 0.19, "ωB97M-V": -1.37}, {"member": "Ti", "note": "F* + TiCl₄ → Cl* + TiFCl₃. The gas is bound as an adduct, by its Ti to the surface's F. Once the gas had left, the ligand moved to another atom. Its own record lists a doubt.", "r²SCAN+rVV10": -1.62, "HSE06-D3(BJ)": -1.49, "rev-vdW-DF2": -1.23, "RPBE": 0.07, "ωB97M-V": -1.55}], "agreement": {"margin": 0.03, "all methods but RPBE": {"on_each_member's_sign": {"agree": 5, "disagree": 0}, "on_each_pair's_order": {"agree": 7, "disagree": 0, "too_close_to_tell": 3}}, "all methods": {"on_each_member's_sign": {"agree": 0, "disagree": 5}, "on_each_pair's_order": {"agree": 7, "disagree": 0, "too_close_to_tell": 3}}, "HSE06-D3(BJ) against r²SCAN+rVV10": {"on_each_member's_sign": {"agree": 5, "disagree": 0}, "on_each_pair's_order": {"agree": 8, "disagree": 0, "too_close_to_tell": 2}, "mean_difference": 0.118, "mean_absolute_difference_as_percent_of_the_mean_size": 11.3, "mean_absolute_difference_in_changes_between_members_as_percent_of_their_mean_size": 14.2}, "rev-vdW-DF2 against r²SCAN+rVV10": {"on_each_member's_sign": {"agree": 5, "disagree": 0}, "on_each_pair's_order": {"agree": 7, "disagree": 0, "too_close_to_tell": 3}, "mean_difference": 0.266, "mean_absolute_difference_as_percent_of_the_mean_size": 25.4, "mean_absolute_difference_in_changes_between_members_as_percent_of_their_mean_size": 25.1}, "ωB97M-V against r²SCAN+rVV10": {"on_each_member's_sign": {"agree": 4, "disagree": 0}, "on_each_pair's_order": {"agree": 6, "disagree": 0}, "mean_difference": 0.06, "mean_absolute_difference_as_percent_of_the_mean_size": 5.3, "mean_absolute_difference_in_changes_between_members_as_percent_of_their_mean_size": 10.7}, "RPBE against r²SCAN+rVV10": {"on_each_member's_sign": {"agree": 0, "disagree": 5}, "on_each_pair's_order": {"agree": 9, "disagree": 0, "too_close_to_tell": 1}, "mean_difference": 1.32, "mean_absolute_difference_as_percent_of_the_mean_size": 126.2, "mean_absolute_difference_in_changes_between_members_as_percent_of_their_mean_size": 70.0}}}, {"quantity": "the reaction energy, in eV", "methods_and_checks": ["A model of a step in thermal atomic layer etching. Materials and reagents are varied systematically, so this pair needn't be a known or workable etch. A star marks what is bound to the surface. Each gas is the one written molecule, though some would condense or form dimers, as those of Al and Ga do strongly. Plane-wave PAW DFT on slabs in the DFT code, with no zero-point terms. A learned potential proposed the structures, r²SCAN+rVV10 converged them, and any other method is a single point on those. This sort missed our check against the temperatures at which chlorosilanes begin to exchange Cl for F on fluoride powders, which tests only an order. Over 14 cases, the path's highest point over the free reagent in r²SCAN+rVV10 put 16 of 22 like pairs (73%) in the measured order, where the mark was 75% and chance gives 50%. No other reagent or sort of surface was tested. Si(CH₃)₄, which doesn't react, lay above SiCl₄ on 5 of the 5 fluorides that have both values, where the mark was 5 of 6. No single step's measured barrier was found. RPBE has no dispersion term, so can put a state that dispersion binds, as it does a large adsorbed molecule, far too high. The methods' agreement is therefore also counted without it. A search with twice the effort and another seed led DFT to a highest saddle or a product over 0.1 eV lower in 8 of 28 repeated cases (by up to 1.19 eV), and to another sort of outcome in 3. On bare oxides alone, it found a lower one in 4 of 7. "], "members": [{"member": "C", "note": "F* + CCl₄ → Cl* + CFCl₃. Once the gas had left, the ligand moved to another atom. A first search with the ligand held on the reacting atom put it 0.6 eV higher in r²SCAN+rVV10. Its own record lists a doubt.", "r²SCAN+rVV10": 0.09, "HSE06-D3(BJ)": 0.07, "rev-vdW-DF2": 0.18, "RPBE": 0.2}, {"member": "Ge", "note": "F* + GeCl₄ → Cl* + GeFCl₃. Once the gas had left, the ligand moved to another atom. A first search with the ligand held on the reacting atom put it 0.6 eV higher in r²SCAN+rVV10. Its own record lists a doubt.", "r²SCAN+rVV10": 0.43, "HSE06-D3(BJ)": 0.42, "rev-vdW-DF2": 0.46, "RPBE": 0.51, "ωB97M-V": 0.41}, {"member": "Si", "note": "F* + SiCl₄ → Cl* + SiFCl₃. Once the gas had left, the ligand moved to another atom. A first search with the ligand held on the reacting atom put it 0.6 eV higher in r²SCAN+rVV10.", "r²SCAN+rVV10": -0.19, "HSE06-D3(BJ)": -0.18, "rev-vdW-DF2": -0.13, "RPBE": -0.05, "ωB97M-V": -0.21}, {"member": "Sn", "note": "F* + SnCl₄ → Cl* + SnFCl₃. Once the gas had left, the ligand moved to another atom. A first search with the ligand held on the reacting atom put it 0.6 eV higher in r²SCAN+rVV10. Its own record lists a doubt.", "r²SCAN+rVV10": 0.68, "HSE06-D3(BJ)": 0.68, "rev-vdW-DF2": 0.68, "RPBE": 0.71, "ωB97M-V": 0.67}, {"member": "Ti", "note": "F* + TiCl₄ → Cl* + TiFCl₃. Once the gas had left, the ligand moved to another atom. A first search with the ligand held on the reacting atom put it 0.6 eV higher in r²SCAN+rVV10. Its own record lists a doubt.", "r²SCAN+rVV10": 0.14, "HSE06-D3(BJ)": 0.11, "rev-vdW-DF2": 0.14, "RPBE": 0.17, "ωB97M-V": 0.07}], "agreement": {"margin": 0.03, "all methods but RPBE": {"on_each_member's_sign": {"agree": 5, "disagree": 0}, "on_each_pair's_order": {"agree": 9, "disagree": 1}}, "all methods": {"on_each_member's_sign": {"agree": 5, "disagree": 0}, "on_each_pair's_order": {"agree": 9, "disagree": 1}}, "HSE06-D3(BJ) against r²SCAN+rVV10": {"on_each_member's_sign": {"agree": 5, "disagree": 0}, "on_each_pair's_order": {"agree": 10, "disagree": 0}, "mean_difference": -0.01, "mean_absolute_difference_as_percent_of_the_mean_size": 4.6, "mean_absolute_difference_in_changes_between_members_as_percent_of_their_mean_size": 4.8}, "rev-vdW-DF2 against r²SCAN+rVV10": {"on_each_member's_sign": {"agree": 5, "disagree": 0}, "on_each_pair's_order": {"agree": 9, "disagree": 1}, "mean_difference": 0.036, "mean_absolute_difference_as_percent_of_the_mean_size": 11.8, "mean_absolute_difference_in_changes_between_members_as_percent_of_their_mean_size": 11.5}, "ωB97M-V against r²SCAN+rVV10": {"on_each_member's_sign": {"agree": 4, "disagree": 0}, "on_each_pair's_order": {"agree": 6, "disagree": 0}, "mean_difference": -0.03, "mean_absolute_difference_as_percent_of_the_mean_size": 8.3, "mean_absolute_difference_in_changes_between_members_as_percent_of_their_mean_size": 6.2}, "RPBE against r²SCAN+rVV10": {"on_each_member's_sign": {"agree": 5, "disagree": 0}, "on_each_pair's_order": {"agree": 9, "disagree": 0, "too_close_to_tell": 1}, "mean_difference": 0.078, "mean_absolute_difference_as_percent_of_the_mean_size": 25.5, "mean_absolute_difference_in_changes_between_members_as_percent_of_their_mean_size": 14.4}}}]}